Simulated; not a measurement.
{"step": "SiClF* → SiF* + Cl*", "face": "MnP-type RhSi(011)", "about": "Part of a network of reactions for the thermal atomic layer deposition of RhSi on itself. The slab was cut from the crystal at rev-vdW-DF2's lattice (a = 5.570, b = 3.107, c = 6.393 Å), and is 7.0 Å thick, with its lowest 50% of atoms held and Si outermost. In rev-vdW-DF2 it had the lowest surface energy of 38 endings of 9 low-index faces that aren't polar, each in its smallest cell, at chemical potentials midway between those of the film's equilibria with its two neighbouring solids. In rev-vdW-DF2's tests of this slab with Cl, CO and an adatom, a finer k-mesh than the energies' moved an energy of adsorption by up to 0.02 eV (1.2%), and more held layers by 0.05 eV (3.8%), where the percentages are of those energies' mean size. The film is taken to be this form of the crystal, though it may grow in another, or be amorphous.", "method": "Plane-wave PAW DFT in our DFT code. rev-vdW-DF2 made the structures and vibrations, from starts that learned potentials proposed, and r²SCAN+rVV10, optB88-vdW and RPBE are single points on those structures. optB88-vdW is close kin to rev-vdW-DF2, so their agreement shows little, and RPBE has no dispersion, so it binds large fragments too weakly. A star marks what is adsorbed. Each fragment is alone in its cell on a clean face, where a film that grows is crowded and rough. Energies are electronic, with no zero-point energy unless they say so. The slab is Rh48Si48, with its lowest 48 atoms held, in a cell of 1.58 nm² by 22.5 Å, with a dipole correction. Its k-mesh is 2×2 shifted for structures and 2×2 shifted for energies, which are extrapolated from a Gaussian smearing of 0.2 eV. Each energy had a search for lower electronic states. rev-vdW-DF2's also tested for a magnet, and the other methods have spin only where it found one. Wavenumbers are with the slab held still, so by the reduced mass the stretch of a bond to one of its atoms is too low, by up to about half where that atom is much the lighter. Reactants and products are each at their lowest found, and apart, from runs that aren't among those timed here. Atoms count as bonded within 1.22 times the sum of their covalent radii plus 0.1 Å, and hollows of different stacking aren't told apart.", "search": "The learned potential PET-MAD began 18 scans and 40 guesses with the bonds half made, and refined the lowest, which it also tried at 24 other places. Another learned potential climbed from 32 copies of the lowest tops. DFT tried 3 of the lowest paths, and a lower one may exist. Moves between sites and conformers are taken to be faster than the step. One calculator jumped between all these structures, which is the likely cause of any warning on its trajectory's energy.", "known_errors": ["Against 15 barriers of small molecules on Ru, Rh, Ir and NiAl, derived from measurements (three are those of functionals that match molecular beams, one of them RPBE), the mean absolute error was 0.41 eV (46% of the mean size) in rev-vdW-DF2, 0.50 (55%) in r²SCAN+rVV10, 0.35 (39%) in optB88-vdW and 0.16 (18%) in RPBE. On average rev-vdW-DF2 put the 7 from the gas 0.56 eV (77%) too low, the 5 splittings on the surface 0.29 eV (31%) too low and the 3 recombinations 0.28 eV (22%) too high. In rev-vdW-DF2, 29 differences between them of over 0.2 eV (0.87 on average) were 58% off, and 86% had the right sign. So rev-vdW-DF2 missed our pass mark (0.2 eV and 25%, with differences under 50% off and 85% right in sign). RPBE met it. Trends between faces are barely tested. No measured case had a halogen, a precursor or a large ligand, or was on Mo or a silicide.", "A random 162 steps were searched again on PET-MAD alone, about three times as hard and from another seed. In rev-vdW-DF2 its top was over 0.1 eV lower (about 14% of a typical barrier) in 24, and that much higher in 11. Only 10 of the lower ones were converged saddles that lead to the products, and those were at most 0.5 eV lower.", "As a test of the program alone, VASP made r²SCAN+rVV10 single points on the same structures for 1099 steps of smaller fragments without spin. Its barriers differed from our DFT code's by a mean 0.004 eV (0.6% of their mean size), and by at most 0.03."], "outcome": "The top is a saddle that was converged on DFT's forces, with a negative curvature along its mode. DFT relaxations from its two sides gave the structures before and after it. Those could stop at 0.05 eV/Å, so either may be a shelf and no true minimum.", "top_above_the_reactants_eV": {"rev-vdW-DF2": 0.35, "r²SCAN+rVV10": 0.4, "optB88-vdW": 0.37, "RPBE": 0.33, "range": "0.07 eV, 19% of their mean size (0.05 eV without RPBE)"}, "reaction_energy_eV": {"rev-vdW-DF2": 0.03, "r²SCAN+rVV10": 0.08, "optB88-vdW": 0.02, "RPBE": -0.17, "range": "0.25 eV, of values near zero (0.06 eV without RPBE)", "signs": "differ, but only by RPBE's"}, "rates": {"about": "By transition-state theory, at kT/h over the highest in free energy of the top and the two sides, with no tunnelling, diffusion or count of equivalent paths. Where two fragments meet, a constant is per site, and is to be multiplied by both coverages. The adsorbate's atoms vibrate harmonically on a rigid slab, with imaginary modes and those under 50 cm⁻¹ raised to that, which understates the entropy of what is loosely bound.", "°C": [200, 300, 400], "forward": {"rev-vdW-DF2_zero_point_change_to_the_top_eV": -0.02, "rev-vdW-DF2_prefactor_over_the_top_at_300_°C_per_s": "5.8e+12", "log10_rate_constant_per_s": {"rev-vdW-DF2": [9.2, 9.9, 10.3], "r²SCAN+rVV10": [8.7, 9.4, 9.9], "optB88-vdW": [9.0, 9.7, 10.2], "RPBE": [9.5, 10.1, 10.5], "range": [0.8, 0.7, 0.6], "range_without_RPBE": [0.5, 0.5, 0.4]}}, "backward": {"rev-vdW-DF2_zero_point_change_to_the_top_eV": 0.0, "rev-vdW-DF2_prefactor_over_the_top_at_300_°C_per_s": "3.9e+12", "log10_rate_constant_per_s": {"rev-vdW-DF2": [9.1, 9.8, 10.2], "r²SCAN+rVV10": [9.1, 9.7, 10.2], "optB88-vdW": [8.9, 9.6, 10.0], "RPBE": [7.3, 8.2, 8.9], "range": [1.8, 1.6, 1.3], "range_without_RPBE": [0.2, 0.2, 0.2]}}}, "in_rev-vdW-DF2": {"apart": {"SiClF*": "Si to 2 Rh", "Cl*": "Cl to 1 Si", "SiF*": "Si to 3 Rh and 2 Si"}, "along_the_path": {"before": {"eV_against_the_top_on_the_structures_mesh": -0.34, "parting_Si2–Cl3_Å": 2.09, "bonded": "Si to 2 Rh"}, "top": {"eV_against_the_top_on_the_structures_mesh": 0.0, "parting_Si2–Cl3_Å": 3.46, "bonded": "Si to 2 Rh and 1 Si; Cl to 1 Si"}, "after": {"eV_against_the_top_on_the_structures_mesh": -0.37, "parting_Si2–Cl3_Å": 4.21, "bonded": "Si to 3 Rh and 2 Si; Cl to 1 Si"}}, "at_the_top": {"bonds_to_the_slab_Å": {"Si2–Rh(s)": [2.24, 2.29], "Si2–Si(s)": [2.85], "Cl3–Si(s)": [2.12]}, "own_bonds_Å": {"F1–Si2": 1.6}, "bader_charge_e": -0.03, "bader_charges_e": {"F1": -0.85, "Si2": 1.55, "Cl3": -0.73}, "work_function_eV": {"clean": 4.84, "with_it": 5.05}, "d_band_centre_of_the_bonded_atoms_when_clean_eV": -2.06, "largest_move_of_a_slab_atom_Å": 0.26, "wavenumbers_cm-1": "112i 67 69 89 103 263 279 308 878", "structure_Å": "F1 0.00 0.00 2.58; Si2 -0.36 -0.46 1.09; Cl3 0.05 -3.66 2.34; Si(s) -0.03 0.77 -1.46; Rh(s) 0.58 -1.47 -0.67; Rh(s) -2.06 -0.48 -0.44; Si(s) 0.33 -3.79 0.25"}}, "run_times": ["a search for a fragment's poses with the learned potential PET-MAD (99 atoms): 177 s on 16 vCPUs (AMD EPYC).", "a search for a step's saddles with the learned potential PET-MAD (99 atoms): 470 s on 16 vCPUs (AMD EPYC).", "rev-vdW-DF2 search for a saddle and its ends in our DFT code, with the learned potential PET-MAD choosing the steps (99 atoms): 778 s on 16 vCPUs (AMD EPYC).", "rev-vdW-DF2 relaxation of a slab in our DFT code (96 atoms): 34 s on 16 vCPUs (AMD EPYC).", "rev-vdW-DF2 single point on a slab in our DFT code, with a search for lower electronic states, 3 runs (96 to 99 atoms): 20 to 224 s each on 16 vCPUs (AMD EPYC).", "r²SCAN+rVV10 single point on a slab in our DFT code, with a search for lower electronic states, 2 runs (96 to 99 atoms): 98 to 114 s each on 16 vCPUs (AMD EPYC).", "optB88-vdW single point on a slab in our DFT code, with a search for lower electronic states, 2 runs (96 to 99 atoms): 34 to 46 s each on 16 vCPUs (AMD EPYC).", "RPBE single point on a slab in our DFT code, with a search for lower electronic states, 2 runs (96 to 99 atoms): 19 to 23 s each on 16 vCPUs (AMD EPYC).", "searches for saddles and their ends with a learned potential, and not DFT (99 atoms): 15 s on one shared H100.", "rev-vdW-DF2 force constants of an adsorbate by finite differences in our DFT code (99 atoms): 298 s on 16 vCPUs (AMD EPYC)."]}